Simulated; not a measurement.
{"formula": "Bi3In5S12", "space_group": "C2/m", "property": "point defect", "of": {"defect": "S vacancy", "site": ["S", "4i", 0.1931, 0, 0.3483]}, "method": {"name": "DD-RSH-CAM supercell at one k-point, with the atoms held where r²SCAN left them after a search in PBEsol, and corrected for its size", "program": "VASP 6.6.1, with our DFT code for the band gap and the permittivities, and pydefect 0.10.1 for the correction", "known_error": "Seven anion vacancies' levels were 0.2 eV from measured ones on average."}, "notes": ["The remaining notes are on the crystal's structure and ground state.", "With spin–orbit coupling a gap in r²SCAN is usually too narrow, so it needn't be nearer the real one than the gap without."], "caution": "Some of these results are doubtful; see the notes after them.", "values": {"host_band_gap_eV": 2.24, "stable_charges": [2, 0], "further_charges_may_be_stable": true, "transition_levels": [{"charges": "+2/0", "above_valence_band_eV": 1.71, "below_conduction_band_eV": 0.53}]}, "structure": {"cell": {"a": 33.42, "b": 3.893, "c": 14.465, "beta": 90.37}, "sites": [["Bi", "4i", 0.1344, 0, 0.4855], ["Bi", "4i", 0.3228, 0, 0.7698], ["Bi", "4i", 0.447, 0, 0.2903], ["In", "2a", 0, 0, 0], ["In", "2c", 0, 0, 0.5], ["In", "4i", 0.0699, 0, 0.22], ["In", "4i", 0.2179, 0, 0.9161], ["In", "4i", 0.3264, 0, 0.2799], ["In", "4i", 0.4022, 0, 0.0058], ["S", "4i", 0.0057, 0, 0.3186], ["S", "4i", 0.0621, 0, 0.9013], ["S", "4i", 0.1144, 0, 0.6816], ["S", "4i", 0.1251, 0, 0.1028], ["S", "4i", 0.1931, 0, 0.3483], ["S", "4i", 0.2217, 0, 0.7372], ["S", "4i", 0.2277, 0, 0.0902], ["S", "4i", 0.3185, 0, 0.459], ["S", "4i", 0.3376, 0, 0.1016], ["S", "4i", 0.397, 0, 0.6897], ["S", "4i", 0.4473, 0, 0.473], ["S", "4i", 0.4661, 0, 0.8947]], "relaxed_in": "r²SCAN", "starting_structure": "a calculated one from the Materials Project"}, "ground_state": {"method": "r²SCAN", "program": "our DFT code", "energy_above_hull_meV_per_atom": 10, "magnetic_order": "none"}, "notes_on_the_results": {"notes": ["Charges from +2 to 0 were calculated, in a supercell of 120 atoms whose images lie 11.7 Å apart. There, at one mean-value k-point, away from Γ, VASP relaxed nine defect structures with PBEsol, and then, with r²SCAN, the best at each charge that the defect held. A relaxation stops, often at its first step in the second functional, once it is predicted to gain under 4 meV more in the first or 8 meV in the second, and that gain is counted. One that runs out of steps may have up to 50 meV left. The size correction (after Kumagai and Oba) uses a static permittivity of 28 to 63 by axis. Of three sites it is on the one that is lowest at a charge of +2, by 1.01 and 1.20 eV in PBEsol. Its other charges were started only there, and on another site its levels may differ. Of the 24 sites that S has, only three were calculated.", "VASP then ran DD-RSH-CAM on three of the defect's structures and on the perfect cell, with the atoms held. Those are the states that were stable in r²SCAN or might become so, and the hybrid hasn't tested any other charge. The valence-band top is the perfect cell's highest level, moved by r²SCAN's step from its k-point to the true top, and the gap of 2.2 eV is DD-RSH-CAM's by our DFT code. These values leave out spin–orbit coupling, which narrows the ground state's gap by 0.12 eV. DD-RSH-CAM's share of exact exchange falls from 100% at short range to 11% at long range, which is the inverse of the crystal's electronic permittivity, and is half way between at 0.4 Å.", "As the Fermi level rises through the gap, the defect's charge goes from +2 to 0. (+2/0) lies 1.71 eV above the valence-band top and 0.53 eV below the conduction-band bottom. It takes more than one electron at once (negative U), and there the charge +1 lies 0.18 eV higher. No negative state was found to be stable in the gap.", "Counting from the valence-band top, the study from r²SCAN's energies, in HSE06's gap of 2.1 eV, has (+2/0) at 1.60 eV. That puts (+2/0) 0.49 eV below HSE06's conduction-band bottom.", "At a charge of +2, its 3 nearest Bi (at first 2.64 to 2.80 Å away) move about 0.45 Å outwards. At a charge of 0, its 3 nearest Bi (at first 2.64 to 2.80 Å away) move by up to 0.5 Å outwards and 0.2 Å inwards.", "No run was made at a negative charge, since the search stops where PBEsol shows no level of the defect's own for more electrons, so such a state isn't ruled out.", "The remaining notes are on the crystal's structure and ground state.", "The crystal's relaxation began in space group P1 with 40 atoms in the primitive cell, and ended within 0.03 Å of the higher symmetry of space group C2/m.", "The ground state's band edges weren't searched for again with spin–orbit coupling, so its gap with that may be too wide.", "Spin–orbit coupling narrows the gap in r²SCAN little, if at all. In our tests on such compounds of Pb, Bi or Po, that gap was typically 20 to 30% narrower than HSE06's, which may itself be too wide."]}, "run_times": {"this_property": ["Our DFT code, r²SCAN DFPT permittivity and Born charges with their ground state (40 atoms, 20 k-points, further k-points of its own for the field's response): 2.4 min on 16 vCPUs (AMD EPYC).", "Our DFT code, RPA@r²SCAN dielectric matrix at one q-point with its ground state (40 atoms, 2 k-points, 3,925 empty bands, 100 eV screening cutoff): 9.8 min on 16 vCPUs (Intel Xeon).", "Our DFT code, DD-RSH-CAM single point (40 atoms, 6 k-points): 4.7 min on 32 vCPUs (AMD EPYC).", "Our DFT code, DD-RSH-CAM's screened stand-in single point with band energies (40 atoms, 6 k-points, bands at 4 k-points): 10 min on 32 vCPUs (Intel Xeon).", "Our DFT code, r²SCAN single point, 2 runs (40 atoms): 12 s (10 k-points) and 76 s (48 k-points) on 16 vCPUs (Intel Xeon).", "Our DFT code, HSE06 single point with band energies (40 atoms, 6 k-points, bands at 4 k-points): 5.5 min on 32 vCPUs (Intel Xeon).", "Our DFT code, r²SCAN single point with band energies (40 atoms, 20 k-points, bands at 4 k-points): 17 s on 16 vCPUs (AMD EPYC).", "Our DFT code, r²SCAN DFPT Γ-point phonons, permittivity and Born charges with their ground state (40 atoms, 20 k-points, further k-points of its own for the field's response): 21 min on 16 vCPUs (Intel Xeon).", "Our DFT code, r²SCAN DFPT Γ-point phonons with their ground state (40 atoms, 64 k-points): 74 min on 16 vCPUs (Intel Xeon).", "pydefect, finite-size charge corrections, 12 runs: 2 to 10 s each on 4 vCPUs, summing to 43 s.", "Its runs, timed or not, include those on the perfect crystal, and the semilocal search for the defect's structures."]}}